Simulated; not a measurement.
{"property": "adsorption energy", "adsorbate": "GaMe3", "adsorbate_name": "trimethylgallium", "adsorbate_formula": "C3H9Ga", "surface": "bare α-Al₂O₃(1-102)", "series": ["Adsorption of the compounds MMe3 on bare α-Al₂O₃(1-102), changing the central atom M", "Adsorption of GaMe3 on bare Al₂O₃, changing its form and face", "Adsorption of GaMe3 on α-Al₂O₃(1-102), changing how the surface is ended"], "definition": "The energy of the slab with one adsorbate, less those of the relaxed clean slab and the free adsorbate, so that a negative one means binding. It has no zero-point, thermal or spin–orbit term.", "method": "Plane-wave PAW DFT, with a dipole correction and Gaussian smearing of 0.01 eV, extrapolated to none. r²SCAN+rVV10 relaxed the slabs at a cutoff of 570 eV with the Γ point. rev-vdW-DF2, RPBE-D3, HSE06-D3 and ωB97M-V are self-consistent single points on those structures, at 510 eV (570 for ωB97M-V). D3 is the dftd3 library's, with zero damping for RPBE and Becke–Johnson damping for HSE06. The free adsorbate is in a box, at Γ, relaxed from a conformer that the learned potential OrbMol chose. The DFT code's cutoffs are the middle of a smooth edge, and its single points have its search for lower electronic states. The slab's runs have no spin, and that with the adsorbate was tested for a magnetic state.", "slab": "The slab was cut from the bulk crystal, with 3 layers of five planes, of which the lowest is held. Its back is bare and relaxed. Its cell has 90 O and 60 Al, and one adsorbate on one side, which is 0.82 per nm².", "search": "The learned potential PET-MAD with D3 and another learned potential proposed poses from 240 starts and 48 further moves. DFT took a few steps in 9 trials, and went on to relax 3. The search was for the whole molecule, and didn't look for its reactions, whose products may lie much lower. Starts were put in contact, so a barrier may lie between the gas and a structure here.", "known_errors": "Against 25 measured energies of small molecules on bare MgO, TiO₂ and ZnO, r²SCAN+rVV10 passed our check. It missed them by 0.12 eV on average (20% of their mean), always binding too strongly, and changes between like cases by 0.08 eV (23%). The other methods' errors in the energies were 9% in rev-vdW-DF2, 17% in RPBE-D3, 24% in HSE06-D3 and 19% in ωB97M-V. None of those adsorbates had Ga, so this case counts as unchecked. In 76 adsorptions of molecules on silicon and, less often, its oxide and nitride, mostly weak ones, the mean differences from our values corrected to CCSD(T) were 8% (0.05 eV) for r²SCAN+rVV10, 10% for rev-vdW-DF2, 12% for ωB97M-V, 15% for RPBE-D3 and 17% for HSE06-D3. In 70 random cases, two searches that were at least as thorough as this one differed by over 0.05 eV in five (by up to 1.2 eV, or about 50%), and in a sixth only one of them found a minimum with the molecule whole. So a lower structure is missed in a few per cent or more. In 25 cases, 1.3 to 2 times the area moved the energy by 0.02 eV on average (1%), and 0.19 at most. In 27 cases on nine crystalline faces, a slab half as thick again moved it by 0.01 eV on average (1%) and 0.08 at most, but on rutile TiO₂(110) the thickness moved it by up to 0.3 eV (12%).", "adsorption_energy_eV": {"r²SCAN+rVV10": -1.85, "rev-vdW-DF2": -1.49, "RPBE-D3": -1.42, "HSE06-D3": -1.95, "ωB97M-V": -1.85}, "agreement": "The 5 functionals agree on the sign. They span 0.53 eV, or 29% of r²SCAN+rVV10's value.", "log10_of_the_desorption_rate_per_s": {"about": "Only an estimate, which takes the binding energy for the barrier. Its prefactor of 1e16 per second is assumed, and could be off by two or three powers of ten. Each 0.1 eV of error in the energy is about another, and r²SCAN+rVV10 mostly binds too strongly, so the true rate is probably higher, and may lie outside the range. A reaction may come first.", "150 °C": {"r²SCAN+rVV10": -6, "range_over_the_functionals": [-7, -1]}, "300 °C": {"r²SCAN+rVV10": 0, "range_over_the_functionals": [-1, 4]}}, "in_r²SCAN+rVV10": {"geometry": {"about": "A bond here is a distance within 0.4 Å of the sum of two covalent radii, or 0.3 Å with H.", "binding": "Its Ga is bonded to 1 O of the surface; 1 of its C is bonded to 1 Al of the surface.", "bonds_to_the_surface": {"adsorbate Ga (which had bonds to 3 C) to surface O (which had bonds to 3 Al)": {"ang": [1.95], "bond_index_ICOBI": [0.45]}, "adsorbate C (which had bonds to 1 Ga and 3 H) to surface Al (which had bonds to 5 O)": {"ang": [2.19], "bond_index_ICOBI": [0.34]}}, "height_of_its_lowest_C_over_the_outermost_O_ang": 1.85, "its_most_changed_bonds_free_and_adsorbed_ang": {"Ga–C": [[1.96, 2.119], [1.96, 1.975], [1.96, 1.959]]}, "angles_free_and_adsorbed_deg": {"at its bonded Ga": [[119.9, 120.0, 120.1], [101.4, 114.5, 125.3]]}, "largest_move_in_the_slab_but_for_H_ang": {"Al": 0.2}, "shortest_distance_to_its_periodic_images_ang": 5.91}, "parts_of_the_energy_eV": {"straining_the_slab": 0.47, "straining_the_adsorbate": 0.83, "between_its_periodic_images_without_the_slab": 0.0, "joining_the_two_in_those_shapes": -3.15}, "rVV10's_term_within_the_whole_eV": -0.46, "bader_charges_e": {"net_on_the_adsorbate's_atoms": -0.08, "at_its_closest_bonds_before_and_after": {"adsorbate Ga (which had bonds to 3 C)": [1.31, 1.46], "surface O (which had bonds to 3 Al)": [-1.7, -1.65], "adsorbate C (which had bonds to 1 Ga and 3 H)": [-0.41, -0.72], "surface Al (which had bonds to 5 O)": [2.58, 2.58]}}, "dipole_of_the_free_adsorbate_debye": 0.0, "shift_of_the_vacuum_level_on_adsorption_eV": -0.2, "structure": {"about": "In Å, from the slab's nearest atom, with z along the outward normal.", "cell_ang": [[10.798, 0.0, 0.0], [0.674, 11.272, 0.0], [0.0, 0.0, 30.0]], "adsorbate": ["Ga 0.57 -0.26 1.85", "C 2.20 1.08 1.80", "H 2.07 1.06 2.89", "H 2.26 2.16 1.62", "H 3.17 0.62 1.62", "C 1.48 -1.98 2.18", "H 2.51 -2.04 1.81", "H 0.95 -2.89 1.90", "H 1.62 -2.04 3.27", "C -1.00 0.40 2.83", "H -0.85 0.40 3.91", "H -1.23 1.42 2.52", "H -1.87 -0.24 2.63"], "nearest_atoms_of_the_slab": ["O 0.00 0.00 0.00", "Al 1.48 1.21 -0.26", "Al 2.50 -2.34 -0.38", "O 4.72 0.40 -0.06", "O 0.49 2.68 -0.06", "O 4.24 -2.25 -0.04", "O 2.28 -4.12 -0.05", "O 3.06 1.98 -0.98", "O 2.48 4.50 -0.05", "O 0.60 -2.53 -0.95", "O 2.26 -0.54 -0.93", "Al -1.03 -3.33 -0.46", "Al -1.74 -0.08 -0.48", "O -1.92 -1.84 -0.04", "Al 4.95 2.18 -0.46", "Al 3.75 0.30 -1.72", "Al 0.75 4.44 -0.46", "O -1.91 1.72 -0.97", "Al 5.58 -1.09 -0.46", "Al 0.52 -0.81 -1.73", "Al 2.91 3.67 -1.74", "O -0.15 -5.03 -0.97", "Al 1.34 -4.19 -1.73"]}}, "orbital_levels_from_the_vacuum_eV": {"about": "A thin slab's edges differ from a thick crystal's, and may be those of either face. An empty level within 1.2 eV of the vacuum is left out.", "r²SCAN+rVV10": {"clean_slab_over_the_whole_zone": {"highest_filled": -6.55, "lowest_empty": -1.76}, "free_adsorbate": {"highest_filled": -6.41}, "with_the_adsorbate_on_the_mesh": {"highest_filled": -6.37, "lowest_empty": -1.54, "shares_of_those_on_the_adsorbate": [0.02, 0.07]}}, "HSE06": {"clean_slab_over_the_whole_zone": {"highest_filled": -7.35, "lowest_empty": -1.57}, "free_adsorbate": {"highest_filled": -7.02}, "with_the_adsorbate_on_the_mesh": {"highest_filled": -7.16, "lowest_empty": -1.37, "shares_of_those_on_the_adsorbate": [0.38, 0.07]}}}, "runs_below": "They are those on the slab with its adsorbate, and any that ran out of memory. The references' had like inputs, and are left out with their warnings. The first steps were stopped after six on purpose, which the DFT code can call a failure.", "run_times": ["relaxations with a learned potential, and not DFT (163 atoms): 39 s on one shared H100.", "search for poses with the learned potential PET-MAD-S 1.6.0 and D3 (163 atoms): 1,543 s on 16 vCPUs (Intel Xeon).", "r²SCAN+rVV10 first steps from several poses in the DFT code, 3 runs (163 atoms): 72 to 685 s each on 8 vCPUs (AMD EPYC, Intel Xeon).", "r²SCAN+rVV10 relaxation, 3 runs (163 atoms): 51 to 377 s each on 8 vCPUs (AMD EPYC, Intel Xeon).", "r²SCAN+rVV10 single point (163 atoms): 716 s on 8 vCPUs (Intel Xeon).", "rev-vdW-DF2 and RPBE single points (163 atoms): 62 s on 8 vCPUs (AMD EPYC).", "HSE06 single point (163 atoms): 420 s on 8 vCPUs (AMD EPYC).", "ωB97M-V single point (163 atoms): 1,066 s on 8 vCPUs (AMD EPYC)."]}